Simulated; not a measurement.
{"formula": "SrLa2S2F4", "space_group": "I4/mmm", "property": "effective masses", "method": {"name": "r²SCAN without spin–orbit coupling or phonons, as the bare bands' conductivity masses, averaged over each edge's carriers at 300 K", "program": "The DFT code and BoltzTraP2 26.3.1", "known_error": "In our tests against HSE06 with spin–orbit coupling, r²SCAN's mean masses were 8% off for the electrons of 12 semiconductors and 13% off for the holes of nine, which were mostly too light."}, "notes": ["A carrier's mass is the harmonic mean over directions.", "The distance to the next band is the least at one k-point, among the states within 0.1 eV of the edge.", "Spin–orbit coupling splits a degenerate valence top, and can make the holes' density-of-states mass lighter.", "Values are capped at 50 mₑ. A heavier mass is only rough, and the interpolation's noise can make it far too light.", "Coordinates of k are in the reciprocal axes of the conventional cell.", "The remaining notes are on the crystal's structure and ground state.", "The gap in r²SCAN is typically 20 to 30% too narrow, by our tests."], "structure": {"cell": {"a": 4.062, "c": 19.747}, "sites": [["Sr", "2a", 0, 0, 0], ["La", "4e", 0, 0, 0.345], ["S", "4e", 0, 0, 0.1966], ["F", "8g", 0, 0.5, 0.0726]], "relaxed_in": "r²SCAN", "starting_structure": "a calculated one, made by putting other elements into a structure from the Materials Project or the Crystallography Open Database and relaxing it with the learned potential PET-OMat"}, "values": {"electron_mass_mₑ": 0.62, "electron_masses_by_direction_mₑ": {"in the ab plane": 0.44, "along c": 3.4}, "electron_density_of_states_mass_mₑ": 0.79, "effective_density_of_conduction_states_at_300_K_per_cm3": 1.7e+19, "conduction_bottom_at": "zone-boundary point k = (0, 0, 1)", "distance_to_the_next_conduction_band_eV": 0.68, "hole_mass_mₑ": 0.79, "hole_masses_by_direction_mₑ": {"in the ab plane": 0.53, "along c": "over 50"}, "hole_density_of_states_mass_mₑ": 3.5, "effective_density_of_valence_states_at_300_K_per_cm3": 1.6e+20, "valence_top_at": "Γ", "distance_to_the_next_valence_band_eV": 0.0}, "ground_state": {"method": "r²SCAN", "program": "dft", "energy_above_hull_meV_per_atom": 1, "magnetic_order": "none"}, "notes_on_the_results": {"notes": ["The valence band comes within 0.02 eV of its top at the zone-boundary point k = (0, 0, 1) too.", "Holes, whose edge lies at Γ: 0.53 mₑ in the ab plane and 56 along c, with a harmonic mean of 0.79. Their band comes within 0.02 eV of that edge at the zone-boundary point k = (0, 0, 1), where the gap counts as direct. Their density-of-states mass, with all bands and valleys, is 3.49 mₑ. Two bands meet at the edge."]}, "run_times": {"this_property": ["r²SCAN single point with band energies, 2 runs (9 atoms, 64 k-points): 8 s (bands at 1 k-point) and 11 s (bands at 48 k-points) on 4 vCPUs (AMD EPYC).", "r²SCAN single point with band energies, 5 runs (9 atoms, 64 k-points): from 8 s (bands at 252 k-points) to 11 s (bands at 320 k-points) on 16 vCPUs (AMD EPYC), summing to 48 s.", "BoltzTraP2, band interpolation and Boltzmann transport (9 atoms, 4 bands, 697 irreducible k-points): 25 s on 4 vCPUs (Intel Xeon).", "Together these used 16 vCPU-minutes."]}}